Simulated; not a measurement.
{"material": "amorphous MgAl₂O₄", "defect": "Si in place of Al", "method": "These results are calculated by density functional theory, in the hybrid HSE06 unless a key names another functional. The film is modelled by 6 periodic cells, with no surface, which were chosen from 8 for a low energy and a wide gap. First the learned potential PET-MAD-S 1.6 quenched them from the melt at about 60 K/ps, with springs to keep hot anions from pairing. r²SCAN then aged each by keeping whichever of over 100 local disturbances lowered it, and r²SCAN+rVV10 relaxed it to zero stress. Plain r²SCAN then relaxed its atoms once more. Each site is a random Al atom of a cell. The film only relaxes about the defect, and isn't melted or annealed with it, so an impurity that was there during growth may be bonded otherwise. Our plane-wave PAW DFT code relaxed each charge at fixed volume and spin, first in r²SCAN (500 eV) from distorted starts and from the neighbouring charges' structures, and then in HSE06 (450 eV) from the best of those, at the k-point (¼, ¼, ¼), with Γ too for the band edges. Spin–orbit coupling and zero-point motion are left out. Charged cells have Kumagai and Oba's correction, and vertical levels that of Gake et al., both in our own code, with the film's dielectric constants from perturbation theory in r²SCAN, at Γ in one to three of its cells.", "known_error": "In our tests, mostly on vacancies, H and main-group guests in oxides and nitrides, a site's thermodynamic level in HSE06 moved by 0.05 eV in VASP at the same structures (root mean square), by 0.2 in a cell four times as large, and by 0.2 with 60% more starts, which moved a mean of six sites by 0.1. Most hardly moved, and a few by 1 eV or more. Those starts moved HSE06's vertical levels by 0.4 eV, and formation energies in both HSE06 and r²SCAN by 0.2, apart from two sites in Si₃N₄. Where we compared them, HSE06's gaps of such cells lay from about 1.5 eV under measured ones (SiO₂ and AlN) to about 1 over (Nb₂O₅), so whether a level near an edge is in a real film's gap isn't settled.", "check_against_measurements": "In HSE06, eleven vertical levels in amorphous oxides were 0.9 eV from measured absorption, photoemission and detrapping energies (root mean square), which misses our bar of 0.6, though an absorption also has the attraction that these leave out. The error in a change was 1.2 eV, against 2.1 for predicting none. HSE06's thermodynamic levels in two silicate glasses failed against redox potentials in melts: under 80% of pairs were in order, and changes were worse than predicting none. A melt compensates each charge and these cells don't, and the errors follow the defect's charge, by about 1 eV for each unit.", "definitions": "A level is the Fermi level at which two relaxed charges are equal in energy, whatever barrier lies between them. A vertical level keeps the atoms of its first charge, and has no attraction between electron and hole. Each method's edges are its own highest filled and lowest empty levels of the same cell with nothing added. They can be tail states, and they and the film's own traps can lie on the miscoordinated atoms that a fast quench leaves. U is the level at which a charge gains an electron less that at which it loses one. It is given only at sites where every carrier is on or beside the defect, and the spin on the Si changes in both steps with no bond between anions made or broken, so its mean needn't be the difference of the mean levels. A carrier counts as spread if under about half of it lies in a sphere of 15 atoms' volume. So small a cell can't hold a shallow, hydrogen-like state. A state with no unpaired electron is spin-restricted. Each method has its own state of each charge, which is the lowest that it found, except that one with a spread carrier has to be 0.7 eV lower to count, and one with a carrier trapped elsewhere 0.5 eV. Charges that weren't tried can be lower, as the film itself can trap further carriers. A bond is any contact within 0.45 Å of the covalent radii's sum that no third atom bridges at over 80°. Formation energies have the Fermi level at the method's own valence edge, and exchange atoms with Si and fcc Al. They leave out what the glass itself gained, where undoing the defect shows a gain. If the Si held all the change, its formal valence would be the charge plus 3. An atom's spin or share is that in its Voronoi cell.", "charges_tried": ["+1", "0", "−1"], "site": "4 of 6", "place_angstrom": [5.43, 0.89, 10.17], "bonds_of_the_Al_that_was_there_in_r2scan": "O at 1.80, O at 1.81, O at 1.84, O at 1.91, O at 1.93 Å", "the_host_cells_atoms_by_number_of_bonds_in_r2scan": {"Al": {"4": 17, "5": 12, "6": 1}, "Mg": {"4": 2, "5": 10, "6": 3}, "O": {"3": 31, "4": 28, "5": 1}}, "structure_before_relaxing_made_from_the_r2scan_host": {"lattice_angstrom": [[10.444, 0.222, -0.094], [0.224, 10.214, -0.147], [-0.093, -0.145, 10.696]], "positions_angstrom": {"Al1": [1.56, 7.45, 5.1], "Al2": [9.04, 6.85, 1.68], "Al3": [9.81, 1.46, 1.77], "Al4": [3.2, 3.42, 0.84], "Al5": [8.44, 3.86, 2.87], "Al6": [8.09, 1.88, 8.45], "Al7": [9.81, 1.36, 4.62], "Al8": [7.35, 6.23, 4.12], "Al9": [9.14, 6.56, 6.67], "Al10": [1.12, 4.91, 5.64], "Al11": [6.88, 1.6, 2.47], "Al12": [9.56, 4.02, 7.74], "Al13": [4.34, 8.57, 5.95], "Al14": [4.89, 1.39, 5.29], "Al15": [9.99, 6.61, 9.59], "Al16": [1.63, 2.19, 6.66], "Al17": [5.8, 3.65, 0.7], "Al18": [0.41, 9.26, 9.66], "Al19": [5.21, 4.76, 3.37], "Al20": [2.48, 5.48, 3.13], "Al21": [4.63, 5.59, 9.39], "Al22": [2.87, 0.14, 8.32], "Al23": [9.54, 8.55, 4.09], "Al24": [2.09, 7.3, 8.08], "Al25": [6.61, 6.91, 7.16], "Al26": [8.11, 9.04, 8.88], "Al27": [4.19, 0.54, 2.51], "Al28": [6.11, 6.61, 1.08], "Al29": [0.45, 1.93, 9.69], "Mg30": [7.06, 9.34, 1.25], "Mg31": [1.3, 8.36, 2.09], "Mg32": [10.09, 9.68, 6.64], "Mg33": [7.19, 3.07, 5.45], "Mg34": [5.02, 8.3, 9.54], "Mg35": [2.17, 4.36, 9.06], "Mg36": [2.09, 2.47, 3.36], "Mg37": [4.05, 5.4, 6.24], "Mg38": [6.93, 9.64, 4.4], "Mg39": [0.44, 4.18, 1.06], "Mg40": [4.25, 7.99, 2.67], "Mg41": [4.82, 2.73, 8.03], "Mg42": [2.34, 0.21, 0.55], "Mg43": [2.3, 10.03, 4.06], "Mg44": [2.82, 6.97, 0.18], "O45": [9.09, 5.72, 8.35], "O46": [3.42, 5.05, -0.1], "O47": [1.19, 6.08, 9.14], "O48": [3.03, 9.58, 2.22], "O49": [10.14, 7.71, 5.7], "O50": [7.15, 3.19, 1.75], "O51": [6.05, 5.21, 0.01], "O52": [2.13, 6.29, 6.5], "O53": [0.07, 0.75, 0.32], "O54": [0.87, 3.11, 7.97], "O55": [8.77, 2.72, 4.21], "O56": [1.8, 3.33, 5.32], "O57": [7.84, 7.93, 4.11], "O58": [1.18, 5.92, 4.21], "O59": [5.8, 6.38, 2.85], "O60": [5.37, 2.8, 6.18], "O61": [1.35, 0.5, 9.12], "O62": [10.02, 5.01, 6.24], "O63": [6.7, 9.49, 9.87], "O64": [6.29, 1.48, 4.11], "O65": [3.06, 1.74, 1.6], "O66": [0.76, 8.47, 8.05], "O67": [2.63, 6.87, 2.15], "O68": [5.97, 6.66, 8.73], "O69": [1.65, 8.66, 0.1], "O70": [5.64, 9.43, 2.85], "O71": [3.16, 1.57, 7.33], "O72": [8.26, 0.61, 2.05], "O73": [6.42, 1.73, 8.91], "O74": [8.63, 5.62, 2.92], "O75": [0.89, 8.78, 4.16], "O76": [5.43, 9.94, 5.75], "O77": [9.87, 8.18, 2.36], "O78": [3.94, -0.04, 9.73], "O79": [4.83, 7.7, 0.66], "O80": [3.22, 8.86, 7.28], "O81": [6.76, 4.44, 4.1], "O82": [4.64, 3.85, 2.01], "O83": [7.59, 6.01, 5.95], "O84": [9.02, 10.15, 4.85], "O85": [0.5, 1.07, 3.29], "O86": [0.56, 0.92, 6.05], "O87": [10.03, 6.04, 0.49], "O88": [8.81, 0.24, 8.41], "O89": [9.7, 3.21, 1.79], "O90": [2.01, 4.08, 2.23], "O91": [7.96, 8.05, 7.43], "O92": [8.31, 2.92, 7.04], "O93": [5.66, 0.99, 1.31], "O94": [7.58, 7.48, 1.01], "O95": [4.03, 4.53, 8.05], "O96": [3.52, 1.23, 4.17], "O97": [3.22, 8.22, 4.66], "O98": [5.18, 7.06, 6.16], "O99": [3.52, 7.06, 9.07], "O100": [1.53, 3.05, 10.5], "O101": [9.43, 8.31, 9.82], "O102": [4.6, 2.6, 10.32], "O103": [3.79, 5.1, 4.29], "O104": [9.31, 2.89, 9.31], "Si105": [5.43, 0.89, 10.17]}}, "gap_in_hse06_ev": 5.07, "gap_in_r2scan_ev": 3.99, "levels": [{"charges": "+1/0", "above_valence_edge_in_hse06_ev": 4.82, "below_conduction_edge_in_hse06_ev": 0.25, "above_valence_edge_in_r2scan_ev": 3.85}, {"charges": "0/−1", "above_valence_edge_in_hse06_ev": 4.53, "below_conduction_edge_in_hse06_ev": 0.54, "above_valence_edge_in_r2scan_ev": 3.73}, {"charges": "+1/−1", "above_valence_edge_in_hse06_ev": 4.68, "below_conduction_edge_in_hse06_ev": 0.39, "above_valence_edge_in_r2scan_ev": 3.79}], "vertical_levels": [{"from_charge": "0", "to_charge": "+1", "above_valence_edge_in_hse06_ev": 2.17, "below_conduction_edge_in_hse06_ev": 2.9}, {"from_charge": "−1", "to_charge": "0", "above_valence_edge_in_hse06_ev": 2.68, "below_conduction_edge_in_hse06_ev": 2.39}], "u_by_charge_in_hse06_ev": {"0": -0.3}, "states_in_hse06": [{"charge": "+1", "unpaired_electrons": 0, "lowest_of_the_charges_tried_at_fermi_levels": "below 4.68 eV", "formation_energy_in_r2scan_ev": -0.75, "correction_included_in_hse06_ev": 0.17, "bonds_of_the_added_Si": "O at 1.63, O at 1.67, O at 1.68, O at 1.80, O at 1.89 Å", "unpaired_electrons_tried_in_either_method": [0], "starts": {"HSE06": 1, "r²SCAN": 9}, "largest_force_ev_per_angstrom": 0.03, "relaxed_positions_of_atoms_that_moved_over_0.15_angstrom": {"Al11": [6.88, 1.67, 2.31], "Al13": [4.46, 8.69, 6.01], "Al22": [3.0, 0.24, 8.41], "Al24": [1.94, 7.07, 8.15], "Al27": [4.22, 0.63, 2.77], "Mg33": [7.27, 3.44, 5.59], "Mg34": [4.91, 8.31, 9.29], "Mg38": [6.94, 9.61, 4.24], "Mg40": [4.33, 8.04, 2.45], "Mg42": [2.45, 0.2, 0.68], "Mg43": [2.21, 10.03, 4.19], "O47": [1.07, 5.93, 9.17], "O48": [3.07, 9.61, 2.37], "O55": [8.6, 2.7, 4.22], "O60": [5.52, 2.76, 6.14], "O63": [6.67, 9.5, 9.7], "O64": [5.74, 1.57, 3.62], "O65": [3.19, 1.76, 1.7], "O66": [0.98, 8.51, 8.01], "O68": [5.87, 6.64, 8.59], "O70": [5.7, 9.45, 2.64], "O73": [6.43, 1.58, 8.82], "O76": [5.53, 10.0, 5.53], "O78": [4.04, 0.16, 9.88], "O79": [4.82, 7.69, 0.49], "O80": [3.96, 9.05, 7.62], "O93": [5.96, 1.01, 0.96], "O96": [3.35, 1.24, 4.35], "O97": [3.02, 8.41, 5.1], "O98": [5.24, 7.11, 5.98], "O99": [3.42, 6.95, 9.04], "O102": [4.78, 2.55, 10.19]}}, {"charge": "0", "unpaired_electrons": 1, "carriers": "on or beside the defect", "formation_energy_in_r2scan_ev": 3.1, "bonds_of_the_added_Si": "O at 1.72, O at 1.75, O at 1.81, O at 1.82, O at 1.91 Å", "atoms_with_most_spin": [{"atom": "Si105", "spin": 0.38}, {"atom": "Mg41", "spin": 0.14, "from_the_added_atom_angstrom": 2.8, "bonds": "O at 1.93, O at 1.95, O at 2.03, O at 2.25 Å"}], "unpaired_electrons_tried_in_either_method": [1], "starts": {"HSE06": 1, "r²SCAN": 14}, "largest_force_ev_per_angstrom": 0.009, "relaxed_positions_of_atoms_that_moved_over_0.15_angstrom": {"Al6": [8.16, 2.02, 8.74], "Al11": [6.85, 1.66, 2.28], "Al13": [4.45, 8.7, 6.05], "Al17": [6.01, 3.51, 0.4], "Al19": [5.25, 4.71, 3.2], "Al22": [3.06, 0.3, 8.48], "Al24": [1.91, 7.09, 8.14], "Al27": [4.29, 0.63, 2.67], "Al28": [6.14, 6.53, 0.9], "Mg30": [7.03, 9.34, 1.08], "Mg33": [7.28, 3.41, 5.67], "Mg34": [4.87, 8.34, 9.32], "Mg37": [4.01, 5.53, 6.17], "Mg38": [6.94, 9.6, 4.22], "Mg40": [4.37, 8.0, 2.41], "Mg41": [4.69, 2.72, 7.93], "Mg42": [2.43, 0.19, 0.73], "O47": [1.06, 5.96, 9.19], "O48": [3.11, 9.57, 2.35], "O51": [6.1, 5.15, -0.2], "O59": [5.84, 6.34, 2.69], "O60": [5.54, 2.67, 6.2], "O63": [6.63, 9.59, 9.72], "O64": [5.82, 1.51, 3.66], "O68": [5.87, 6.71, 8.62], "O70": [5.73, 9.39, 2.64], "O73": [6.79, 2.08, 9.85], "O76": [5.54, 9.96, 5.53], "O78": [3.89, 0.03, 10.08], "O79": [4.85, 7.61, 0.47], "O80": [3.98, 9.11, 7.65], "O82": [4.79, 3.83, 1.79], "O92": [8.23, 3.06, 7.32], "O93": [5.7, 1.03, 1.07], "O96": [3.39, 1.23, 4.32], "O97": [3.0, 8.41, 5.15], "O98": [5.22, 7.12, 6.0], "O99": [3.4, 6.98, 9.01], "O102": [4.5, 2.55, 10.17], "O104": [9.47, 2.99, 9.46]}}, {"charge": "−1", "unpaired_electrons": 0, "carriers": "on or beside the defect", "lowest_of_the_charges_tried_at_fermi_levels": "above 4.68 eV", "formation_energy_in_r2scan_ev": 6.83, "correction_included_in_hse06_ev": 0.26, "bonds_of_the_added_Si": "O at 1.79, O at 1.80, O at 1.80, O at 1.90, O at 2.15, Mg at 2.68 Å", "other_minima": [{"uncorrected_energy_over_this_in_hse06_ev": 1.05, "unpaired_electrons": 2, "carriers": "some trapped elsewhere in the film"}], "unpaired_electrons_tried_in_either_method": [0, 2], "starts": {"HSE06": 2, "r²SCAN": 30}, "largest_force_ev_per_angstrom": 0.019, "relaxed_positions_of_atoms_that_moved_over_0.15_angstrom": {"Al6": [8.13, 2.04, 8.77], "Al11": [6.84, 1.63, 2.23], "Al12": [9.6, 4.09, 7.87], "Al13": [4.45, 8.7, 6.06], "Al17": [5.99, 3.5, 0.43], "Al18": [0.58, 9.27, 9.66], "Al22": [3.24, 0.37, 8.51], "Al24": [1.94, 7.11, 8.15], "Al27": [4.28, 0.64, 2.63], "Al28": [6.14, 6.52, 0.94], "Mg30": [6.92, 9.33, 1.0], "Mg33": [7.29, 3.41, 5.68], "Mg34": [4.89, 8.34, 9.34], "Mg38": [6.93, 9.62, 4.18], "Mg40": [4.36, 8.01, 2.43], "Mg41": [4.7, 2.65, 7.89], "Mg42": [2.4, 0.2, 0.73], "O47": [1.07, 5.97, 9.17], "O51": [6.09, 5.15, -0.15], "O55": [8.68, 2.74, 4.33], "O60": [5.54, 2.7, 6.15], "O63": [6.65, 9.47, 9.7], "O64": [5.83, 1.49, 3.65], "O66": [0.91, 8.51, 8.0], "O70": [5.71, 9.39, 2.62], "O73": [6.76, 2.17, 9.86], "O76": [5.53, 9.96, 5.51], "O78": [3.85, -0.07, 10.2], "O79": [4.86, 7.6, 0.5], "O80": [3.97, 9.08, 7.66], "O82": [4.77, 3.86, 1.85], "O88": [8.72, 0.37, 8.39], "O92": [8.23, 3.07, 7.34], "O93": [5.69, 1.04, 1.02], "O96": [3.39, 1.24, 4.29], "O97": [3.02, 8.41, 5.14], "O98": [5.23, 7.12, 6.01], "O102": [4.43, 2.62, 10.28], "O104": [9.48, 2.98, 9.46], "Si105": [5.24, 1.04, 9.96]}}]}